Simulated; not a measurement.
{"formula": "PbMnO3", "space_group": "C2/c", "property": "refractive index and optical absorption", "method": {"name": "r²SCAN+U by independent particles, moved to HSE06's gap, without excitons, local fields, phonons or spin–orbit coupling", "program": "dft", "known_error": "We have no test on magnets, and in our tests on 54 other crystals with direct gaps over 1.2 eV, it missed the refractive index measured below the gap by 3% on average."}, "notes": ["In a magnet one shift for all transitions is crude, and those within an ion's own shell, which colour many such crystals, are missing. If p, d or f levels of Pb form a band edge, spin–orbit coupling mixes them, which can brighten a weak or forbidden transition, though not one that parity forbids, and can shrink the spread between polarisations.", "The onsets share the error of HSE06's gap. In our tests on 44 magnetic insulators of 3d metals, HSE06 missed the measured gap, mostly an edge of absorption, by 0.7 eV on average, and was usually too wide.", "Coordinates of k are in the reciprocal axes of the conventional cell.", "The remaining notes are on the crystal's structure and ground state.", "A real form can lie above another if it is made at high pressure or temperature. DFT can also misrank two forms, as r²SCAN puts rutile above anatase, and hcp Co above bcc.", "In our tests on oxides, the gap in r²SCAN with a U missed measured ones by 0.5 eV on average, and was about as often too wide as too narrow.", "r²SCAN+U can choose the wrong magnetic order, or give one to a crystal that really has none."], "caution": "The crystal's structure or ground state is in some doubt; see the notes after the results.", "values": {"refractive_index_at_long_wavelengths": 2.81, "electronic_permittivity": 7.92, "refractive_index_at_589_nm": 3.18, "refractive_index_at_589_nm_by_polarisation": {"at 27° from a": 3.05, "along b": 3.11, "at 29° from c": 3.37}, "birefringence_at_long_wavelengths": 0.15, "birefringence_at_589_nm": 0.317, "abbe_number": null, "onset_of_direct_absorption_at_1_per_μm_eV": 2.31, "onset_above_band_gap_eV": 0.11, "onset_of_direct_absorption_at_10_per_μm_eV": 2.6, "direct_absorption_at_589_nm_per_μm": 0, "efficiency_of_an_ideal_solar_cell_0.5_μm_thick_by_direct_absorption_percent": 16.1}, "structure": {"cell": {"a": 5.488, "b": 9.525, "c": 13.564, "beta": 91.44}, "sites": [["Pb", "4e", 0, 0.0049, 0.25], ["Pb", "8f", -0.0005, 0.3313, 0.5853], ["Mn", "4a", 0, 0, 0], ["Mn", "8f", 0.0121, 0.3368, 0.1566], ["O", "4e", 0, 0.4842, 0.25], ["O", "8f", 0.0361, 0.17, 0.0761], ["O", "8f", 0.2109, 0.0806, 0.9064], ["O", "8f", 0.2171, 0.4231, 0.4333], ["O", "8f", 0.2215, 0.2632, 0.2584]], "relaxed_in": "r²SCAN+U (U = 1.7 eV on Mn)", "starting_structure": "a calculated one from the Materials Project"}, "ground_state": {"method": "r²SCAN+U", "program": "dft", "energy_above_hull_meV_per_atom": 91, "magnetic_order": "antiferromagnetic"}, "notes_on_the_results": {"notes": ["Every transition is moved up by 0.81 eV, which makes the least direct gap 2.20 eV, as in HSE06. That is also its band gap.", "The transition across r²SCAN+U's least direct gap, at the zone-boundary point k = (0.5, 0.5, 0), is weak: its Kane energy 2|p|²/m is 0.05 eV, as a mean over polarisations. The first transition at that point whose mean Kane energy is 1 eV or more lies 1.89 eV higher.", "Some polarisation reaches 1 per μm at 2.28 eV, and at 2.38 eV all of them do, a spread of 0.10 eV. The first polarisation lies along b and the last at 29° from a, 90° apart.", "Up to 9 eV, the mean ε₂, smoothed by 0.1 eV, has peaks of 9.8 at 3.8 eV, 8.7 at 5.1 eV and 8.3 at 6.9 eV.", "The mean index rises by 0.4021 from 656 to 486 nm, for an Abbe number of 5.4, which doesn't count, since the crystal absorbs at or near those wavelengths.", "Sunlight (AM1.5G) offers 10.6 mA/cm² above the band gap of 2.20 eV, of which a film 500 nm thick on a mirror, with no reflection at its front, absorbs 9.2. With only the radiative loss of a perfect absorber with that gap, a film's efficiency would be 16.1%.", "The remaining notes are on the crystal's structure and ground state.", "The crystal lies 91 meV per atom above another structure of this formula, one from Alexandria in space group R-3.", "In rougher runs, whose k-points may differ, another magnetic order lies only 1.4 meV per Mn above the one that is given, and has a gap in r²SCAN+U that is about 0.3 eV narrower."]}, "run_times": {"this_property": ["HSE06 single point with band energies (30 atoms, 30 k-points, bands at 7 k-points, spin-polarised): 1.9 min on 16 vCPUs (AMD EPYC).", "r²SCAN+U single point with independent-particle optics (30 atoms, 120 k-points, 60-point k-mesh for the optics, 252 bands, k·p interpolation between the k-points, spin-polarised): 2.9 min on 16 vCPUs (AMD EPYC).", "r²SCAN+U single point with independent-particle optics (30 atoms, 120 k-points, 1 k-point for the optics, 68 empty bands, spin-polarised): 2.1 min on 16 vCPUs (AMD EPYC).", "Together these used 1.8 vCPU-hours."]}}